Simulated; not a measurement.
{"formula": "Y6SbTe3Se2", "space_group": "C2/m", "property": "plasma frequency and Fermi velocity", "method": {"name": "r²SCAN+rVV10", "program": "The DFT code and BoltzTraP2 26.3.1", "known_error": "In our tests on 28 metals, its plasma frequencies missed the measured ones by 13% in the median and were mostly too high, most of all in the magnets Fe and FeSn, at 1.7 and 2.6 times the measured."}, "notes": ["BoltzTraP2 interpolated the bands from 4069 irreducible k-points. The sums over the Fermi surface are at 300 K, without spin–orbit coupling. The plasma frequency is Drude's, unscreened. All electrons are taken to have one mean free path λ, which isn't calculated. Correlations that make electrons heavier are left out."], "values": {"plasma_frequency_eV": 3.3, "rms_fermi_velocity_1e5_m_per_s": 5.04, "resistivity_times_mean_free_path_1e-16_ohm_m2": 24.6, "lowest_plasma_frequency_eV": 2.54, "highest_plasma_frequency_eV": 3.68, "resistivity_times_mean_free_path_along_best_axis_1e-16_ohm_m2": 20.7, "resistivity_times_mean_free_path_along_worst_axis_1e-16_ohm_m2": 37.8}, "structure": {"cell": {"a": 7.333, "b": 12.699, "c": 7.449, "beta": 109.25}, "sites": [["Y", "4i", 0.2728, 0, 0.7788], ["Y", "8j", 0.2483, 0.1725, 0.2243], ["Sb", "2a", 0, 0, 0], ["Te", "2d", 0, 0.5, 0.5], ["Te", "4h", 0, 0.1627, 0.5], ["Se", "4g", 0, 0.3322, 0]], "relaxed_in": "r²SCAN+rVV10", "starting_structure": "a calculated one from the Alexandria database"}, "ground_state": {"method": "r²SCAN+rVV10", "program": "dft", "energy_above_hull_meV_per_atom": 37, "magnetic_order": "none"}, "notes_on_the_results": {"notes": ["The plasma frequency is 3.68 eV at 8° from the normal to the bc plane, 3.56 along b and 2.54 at 8° from c, with a root mean square of 3.30. On their own k-mesh, these sums have 0.45 states per eV and atom at the Fermi level.", "The resistivity times λ is 20.7 × 10⁻¹⁶ Ω m² at 9° from the normal to the bc plane, 21.2 along b and 37.8 at 9° from c, with a harmonic mean of 24.6."]}, "run_times": {"this_property": ["r²SCAN+rVV10 single point with band energies, 11 runs (12 atoms, 135 k-points): from 15 s (bands at 77 k-points) to 78 s (bands at 1,459 k-points) on 16 vCPUs (AMD EPYC), summing to 8.0 min.", "BoltzTraP2, band interpolation and Boltzmann transport, 4 runs (12 atoms): from 3 s (5 bands, 77 irreducible k-points) to 11 s (6 bands, 1,459 irreducible k-points) on 4 vCPUs (AMD EPYC), summing to 21 s.", "BoltzTraP2, band interpolation and Boltzmann transport (12 atoms, 6 bands, 4,069 irreducible k-points): 66 s on 32 vCPUs (AMD EPYC).", "Together these used 2.7 vCPU-hours."]}}